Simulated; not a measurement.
{"formula": "Co3Pt", "space_group": "P6_3/mmc", "property": "core-level shift in X-ray photoemission", "of": {"line": "Pt 4f", "reference": "platinum, in space group 225"}, "method": {"name": "r²SCAN without spin–orbit coupling, with a core electron lifted to the Fermi level on one atom in a supercell of 48 atoms, and the valence electrons relaxed (ΔSCF). Our own script subtracts the reference crystal's result", "program": "VASP 6.6.1", "known_error": "Our only tests on magnets were ten lines of Fe, Co, Ni, NiO, Co₃Sn₂S₂, CuBi₂O₄ and VN (to which r²SCAN gives moments), of which divalent Cu's lay 1.5 eV below the measured one, and the others from 0.7 below to 0.4 above, while in ionic oxides without moments most lines were about 1 eV too high."}, "notes": ["A positive shift is a higher binding energy than the reference's. The initial-state part is from the level's depth in the ground state, and the screening part is positive where the hole is screened less well than in the reference. Satellites, vibrations and surfaces are left out.", "The level's depth is from the crystal's own cell, and the screening part from two runs of the supercell with the same settings, with the hole and without. There the hole's atom is a species of its own, and the others may have softer PAW files.", "The reference was calculated at its measured structure.", "The remaining notes are on the crystal's structure and ground state.", "r²SCAN can give a metal moments that are too large, or that the real one lacks, and can choose the wrong order."], "structure": {"cell": {"a": 5.194, "c": 4.108}, "sites": [["Co", "6h", 0.8433, 0.6866, 0.25], ["Pt", "2c", "1/3", "2/3", 0.25]], "relaxed_in": "r²SCAN", "starting_structure": "a calculated one from the Materials Project"}, "values": {"binding_energy_from_the_fermi_level_eV": 71.73, "binding_energy_shift_eV": 0.66, "initial_state_part_eV": 0.14, "screening_part_eV": 0.52, "counted_from": "the Fermi level", "reference_counted_from": "the Fermi level"}, "ground_state": {"method": "r²SCAN", "program": "our DFT code", "energy_above_hull_meV_per_atom": 0, "magnetic_order": "ferromagnetic"}, "notes_on_the_results": {"notes": ["The spins were started in the crystal's ferromagnetic order. The reference, platinum, is calculated with no moments allowed, so any shift includes what the moments themselves do. The calculated moment on Pt, if it is real, would split the line into a multiplet. That is left out, since the level is averaged over both spins, so a spectrum's tallest peak may lie elsewhere."]}, "run_times": {"this_property": ["VASP, r²SCAN ground state with its core levels, 2 runs: 17 s (1 atom, 24×24×24 k-mesh) and 6.0 min (8 atoms, 1,200 k-points, spin-polarised) on 16 vCPUs (AMD EPYC).", "VASP, r²SCAN ΔSCF core-level binding energy from a ground state and a core-hole run, 2 runs (4×4×4 k-mesh): 4.8 min (27 atoms) and 28 min (48 atoms, spin-polarised) on 16 vCPUs (AMD EPYC).", "Together these used 10 vCPU-hours.", "Its runs, timed or not, include those on its reference."]}}